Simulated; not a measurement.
{"formula": "La5O2NS4", "space_group": "C2/m", "property": "Seebeck coefficient against doping and temperature", "of": {"carriers": "electrons"}, "method": {"name": "Boltzmann equation at a constant relaxation time, on r²SCAN's bands with spin–orbit coupling", "program": "The DFT code and BoltzTraP2 26.3.1", "known_error": "In our only tests with gaps over 1 eV in r²SCAN, on three oxides and TiCoSb, whose gaps reach 2.2 eV, it fell short of all 14 measured coefficients, typically by a third. Our checks add no k-points between the lines that a note describes, so a value can occasionally be off by several times what they show, above all where many bands cross near an edge, as in a supercell."}, "notes": ["Each mass is that of one parabolic band with as many electrons and the same conductivity or Seebeck coefficient.", "While one sign of carrier conducts, the coefficient depends on how the relaxation time changes with energy, and not on its length. The second set of values has scattering in proportion to the density of states, which in doped crystals missed measurements by more, nearly always falling short, and sometimes had the wrong sign.", "The highest power factor is sought among the dopings of 10¹⁷ to 10²¹ per cm³ that give the coefficient the carriers' own sign, and leave the Fermi level within 0.5 eV of the gap.", "Doping only moves the Fermi level in the static crystal's bands, which is crude at 10²¹ per cm³. Phonon drag and polarons are left out, and whether the crystal can be so doped or so heated isn't calculated.", "The remaining notes are on the crystal's structure and ground state.", "The gap in r²SCAN is typically 20 to 30% too narrow, by our tests."], "caution": "Some of these results are doubtful; see the notes after them.", "values": {"net_doping_per_cm3": [1e+18, 1e+19, 1e+20, 1e+21], "seebeck_coefficient_microvolt_per_K": {"300 K": [-539, -343, -164, -45], "600 K": [-637, -439, -247, -84], "900 K": [-686, -488, -292, -108]}, "seebeck_coefficient_with_scattering_by_density_of_states_microvolt_per_K": {"300 K": [-477, -281, -112, -25], "600 K": [-595, -398, -214, -50], "900 K": [-649, -451, -257, -67]}, "seebeck_coefficient_by_axis_microvolt_per_K": {"best conducting": {"300 K": [-576, -381, -202, -44], "600 K": [-667, -469, -273, -80], "900 K": [-700, -502, -304, -103]}, "second": {"300 K": [-520, -323, -135, -35], "600 K": [-595, -397, -203, -67], "900 K": [-646, -448, -253, -99]}, "third": {"300 K": [-480, -281, -84, -179], "600 K": [-559, -361, -170, -185], "900 K": [-660, -463, -279, -189]}}, "conductivity_over_relaxation_time_1e18_per_ohm_m_s": {"300 K": [0.015, 0.14, 1.3, 9.3], "600 K": [0.011, 0.11, 1.1, 9.3], "900 K": [0.01, 0.099, 0.97, 8.6]}, "conductivity_over_relaxation_time_by_axis_1e18_per_ohm_m_s": {"best conducting": {"300 K": [0.021, 0.21, 2.1, 24], "600 K": [0.021, 0.21, 2.2, 23], "900 K": [0.021, 0.21, 2.1, 20]}, "second": {"300 K": [0.014, 0.14, 1.1, 3.7], "600 K": [0.0083, 0.082, 0.74, 3.9], "900 K": [0.0061, 0.06, 0.56, 3.7]}, "third": {"300 K": [0.0088, 0.085, 0.56, 0.52], "600 K": [0.0037, 0.036, 0.29, 1.4], "900 K": [0.0025, 0.025, 0.23, 1.9]}}, "undoped_seebeck_coefficient_microvolt_per_K": {"900 K": -13}, "undoped_seebeck_coefficient_with_scattering_by_density_of_states_microvolt_per_K": {"900 K": 80}, "undoped_seebeck_coefficient_by_axis_microvolt_per_K": {"best conducting": {"900 K": 151}, "second": {"900 K": -798}, "third": {"900 K": -1085}}, "undoped_conductivity_over_relaxation_time_1e18_per_ohm_m_s": {"900 K": 0.00014}, "undoped_conductivity_over_relaxation_time_by_axis_1e18_per_ohm_m_s": {"best conducting": {"900 K": 0.00035}, "second": {"900 K": 4.8e-05}, "third": {"900 K": 1.8e-05}}, "undoped_carriers_of_each_sign_per_cm3": {"900 K": 6900000000000000.0}, "fermi_level_above_the_conduction_band_bottom_eV": {"300 K": [-0.1, -0.04, 0.03, 0.21], "600 K": [-0.26, -0.14, -0.02, 0.2], "900 K": [-0.44, -0.26, -0.08, 0.18]}, "conductivity_mass_in_electron_masses": {"300 K": [1.9, 2.0, 2.2, 3.0], "600 K": [2.5, 2.5, 2.6, 3.0], "900 K": [2.8, 2.8, 2.9, 3.3]}, "seebeck_mass_in_electron_masses": {"300 K": [1.4, 1.4, 1.5, 1.5], "600 K": [1.5, 1.5, 1.5, 1.5], "900 K": [1.5, 1.5, 1.5, 1.3]}, "highest_power_factor_over_relaxation_time_1e10_W_per_m_K2_s": {"300 K": 3.4, "600 K": 8.0, "900 K": 12}, "doping_at_that_power_factor_per_cm3": {"300 K": 1e+20, "600 K": 3e+20, "900 K": 5e+20}, "seebeck_coefficient_at_that_power_factor_microvolt_per_K": {"300 K": -145, "600 K": -154, "900 K": -167}, "gap_of_these_bands_eV": 1.7}, "structure": {"cell": {"a": 15.785, "b": 4.097, "c": 16.789, "beta": 101.03}, "sites": [["La", "4i", 0.0165, 0, 0.1673], ["La", "4i", 0.0777, 0, 0.5933], ["La", "4i", 0.2666, 0, 0.2064], ["La", "4i", 0.3591, 0, 0.5859], ["La", "4i", 0.3756, 0, 0.9755], ["O", "4i", 0.138, 0, 0.0964], ["O", "4i", 0.4966, 0, 0.0857], ["N", "4i", 0.0728, 0, 0.4504], ["S", "4i", 0.1786, 0, 0.9005], ["S", "4i", 0.2869, 0, 0.4057], ["S", "4i", 0.3426, 0, 0.7567], ["S", "4i", 0.453, 0, 0.2835]], "relaxed_in": "r²SCAN", "starting_structure": "a calculated one from the Materials Project"}, "ground_state": {"method": "r²SCAN", "program": "dft", "energy_above_hull_meV_per_atom": 3, "magnetic_order": "none"}, "notes_on_the_results": {"notes": ["The bands have a gap of 1.70 eV, against a gap of 1.71 eV without spin–orbit coupling. r²SCAN puts empty f bands too low and filled ones too high, so these results would be unreliable if the narrow f bands of La lay near a band edge, which this calculation doesn't tell.", "The sums count the calculated bands' states within 1.2 eV of the band edges, with BoltzTraP2's limit on the Fermi function's argument (fd._FD_XMAX) set to 60. For the second set, our script finds the mean squared velocity at each energy in bins of 0.005 meV, on up to eight randomly shifted k-meshes.", "BoltzTraP2 interpolated the bands from 449 k-points that symmetry leaves distinct, and misses further points near the edges by about 1 meV. The crystal's lattice planes lie up to 16.5 Å apart, so each k-point near a band edge was put on a line of 16 across the zone, at right angles to those planes. As a check, the sums were repeated with lines of half as many, and with a Fourier series that is smoother from one line to the next, each time with other random shifts. That changes the given tables of Seebeck coefficients and conductivities by 4% or less, with a coefficient's size taken as at least 86 μV/K and at most 500.", "The undoped values hang on the gap, and the coefficient above all on the assumption that electrons and holes have the same relaxation time. At 900 K the two sets disagree even in its sign, so the bands alone don't settle it. At 900 K they hold only for a perfect crystal, since a real one's defects can outnumber so few carriers. At 300 and 600 K so few carriers cross the gap that they aren't given.", "The values without an axis are for grains of all orientations side by side. In so low a symmetry the axes are the conductivity's principal ones, which are found anew at each doping and temperature. It can conduct under 5% as well along the third as it does at best, so the coefficient there is of little use."]}, "run_times": {"this_property": ["r²SCAN+SOC single point with band energies, 2 runs (24 atoms, 24 k-points): 44 s (bands at 28 k-points) and 2.5 min (bands at 116 k-points) on 16 vCPUs (AMD EPYC).", "r²SCAN+SOC single point with band energies, 2 runs (24 atoms, 24 k-points): 7.7 min (bands at 175 k-points) and 22 min (bands at 176 k-points) on 16 vCPUs (Intel Xeon).", "BoltzTraP2, band interpolation and Boltzmann transport, 3 runs (24 atoms, 13 bands): from 9 s (229 irreducible k-points) to 25 s (449 irreducible k-points) on 4 vCPUs (AMD EPYC), summing to 58 s.", "Together these used 8.8 vCPU-hours."]}}